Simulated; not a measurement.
{"formula": "RbK2CrO4", "space_group": "Fmm2", "property": "relaxed structure and formation energy", "method": {"name": "r²SCAN+U (U = 1 eV on Cr)", "program": "dft", "known_error": "On oxides and halides with a U in our tests, it missed measured formation enthalpies by 0.03 eV per atom and volumes by 1% on average. Its competing phases and elements may have used any of our builds. Put on one zero, their energies agreed within 0.13 meV per atom in nine of ten, but about one magnetic run in fifty ended in another state."}, "notes": ["The hull is built from a list of measured and predicted phases of these elements, in the same method. Most of those were relaxed by a learned potential and then loosely by DFT, which in a few left the potential's cell as it was.", "The energies of the metals with a U, and of O₂, F₂ and Cl₂, each have a shift that is fitted to measured formation enthalpies.", "A label such as O1 counts that element's sites, in the structure's order.", "The formation energy is relative to bcc Rb, bcc K, Cr's fitted energy and O₂'s fitted energy.", "Our list of phases has no other structure of this formula, so none was compared.", "Its gap is called direct or indirect in the zone of the magnetic cell, which is twice as large as the crystal's primitive cell and folds its bands.", "r²SCAN+U can choose the wrong magnetic order, or give one to a crystal that really has none."], "caution": "Some of these results are doubtful; see the notes after them.", "values": {"formation_energy_eV_per_atom": -1.956, "energy_above_hull_meV_per_atom": 38, "band_gap_eV": 0.7, "gap_is_direct": false, "least_direct_gap_eV": 0.83, "density_g_per_cm3": 3.17, "volume_Å3_per_atom": 18.34, "magnetic_order": "antiferromagnetic", "kind_of_order_is_decided_in_this_method": false, "net_moment_μB_per_formula_unit": 0.0, "dimensions_of_bonding": 3, "is_polar": true, "nearest_neighbours_Å": {"Cr–O": 1.7, "K–O": 2.58, "Rb–O": 2.92}, "neighbours": {"Rb": "8 O at 2.92 to 3.51 Å and 4 K at 3.51 Å", "K": "6 O (2 at 2.58, 2 at 2.67 and 2 at 3.19 Å)", "Cr": "4 O (2 at 1.70 and 2 at 1.71 Å) [CrO₄ tetrahedron, angles 107 to 120°]", "O1": "1 Cr at 1.71 Å, 4 K (2 at 2.67 and 2 at 3.19 Å) and 2 Rb at 3.17 and 3.51 Å", "O2": "1 Cr at 1.70 Å, 2 K at 2.58 Å and 2 Rb at 2.92 and 2.94 Å"}, "shortest_distances_of_other_pairs_Å": {"K–Cr": 3.49, "Rb–Cr": 3.56, "K–K": 3.61}, "lowest_mixture_of_other_formulas": [{"formula": "K3CrO4", "space_group": "Pnma", "share_of_atoms": 0.667, "formation_energy_eV_per_atom": -2.002, "structure_is_from": "Alexandria"}, {"formula": "Rb3CrO4", "space_group": "Pnma", "share_of_atoms": 0.333, "formation_energy_eV_per_atom": -1.977, "structure_is_from": "Alexandria"}], "energy_above_that_mixture_meV_per_atom": 38}, "structure": {"cell": {"a": 8.288, "b": 9.815, "c": 7.213}, "sites": [["Rb", "4a", 0, 0, 0], ["K", "8b", 0.25, 0.25, 0.1963], ["Cr", "4a", 0, 0, 0.5066], ["O", "8c", 0, 0.1515, 0.3885], ["O", "8d", 0.1674, 0, 0.6431]], "relaxed_in": "r²SCAN+U (U = 1 eV on Cr)", "before_relaxation": {"source": "a calculated one from the Alexandria database", "space_group": "Fmm2", "cell": {"a": 8.628, "b": 9.637, "c": 7.594}, "sites": [["Rb", "4a", 0, 0, 0], ["K", "8b", 0.25, 0.25, 0.2299], ["Cr", "4a", 0, 0, 0.5114], ["O", "8c", 0, 0.155, 0.3941], ["O", "8d", 0.1653, 0, 0.6415]]}}, "notes_on_the_results": {"notes": ["DFT reaches this structure both by itself and after a learned potential has taken the relaxation's first steps. No distortion of lower symmetry was looked for, except any that an order of spins or orbitals brings, so the crystal may be unstable against one.", "The lowest orders that were compared lie within 1 meV per magnetic atom of each other, so in this method the crystal would order only below about 10 K, if at all, unless other pairs of spins couple more strongly.", "The magnetic order is undecided, since the lowest states are too close to rank with confidence.", "The gap depends on the order: in r²SCAN+U and on the same k-points, another state, with a net moment of 1.0 μB per formula unit, has a gap that is 0.14 eV narrower.", "Occupations of the d shells' natural orbitals, out of 1 for each spin, with U = 1 eV on Cr: Cr, majority 0.96, 0.44, 0.42, 0.40, 0.39 and minority 0.39, 0.37 × 2, 0.33, 0.27.", "The electrons with a U may settle in several states, and this is the lowest that a search found in this cell.", "In our tests on oxides of tetravalent or pentavalent Cr, so narrow a gap in r²SCAN with a U was typically a quarter of HSE06's. So it may be several times too narrow, though the only one that we could set against measurement was too wide."]}, "run_times": {"relaxation_and_ground_state": ["The learned potential PET-OMat, first guess at the structure, which DFT may not use (8 atoms): 8 s on 4 vCPUs (AMD EPYC).", "r²SCAN+U single point, 15 runs: from 10 s (8 atoms, 128 k-points, spin-polarised, light settings) to 50 s (8 atoms, 288 k-points, spin-polarised) on 4 vCPUs, summing to 5.4 min.", "r²SCAN+U single point, 3 runs (spin-polarised): from 12 s (32 atoms, 32 k-points, light settings) to 21 s (16 atoms, 64 k-points, light settings) on 16 vCPUs, summing to 45 s.", "r²SCAN+U search for the lowest filling of the orbitals, 3 runs (spin-polarised, light settings): from 12 s (16 atoms, 8 k-points) to 25 s (8 atoms, 16 k-points) on 4 vCPUs, summing to 61 s.", "r²SCAN+U relaxation, 2 runs (8 atoms, spin-polarised): 10 s (128 k-points, 2 steps) and 22 s (5×5×5 k-mesh, 10 steps) on 16 vCPUs (Intel Xeon).", "r²SCAN+U relaxation (8 atoms, 4×4×4 k-mesh, spin-polarised, 6 steps): 22 s on 4 vCPUs (Intel Xeon).", "r²SCAN+U single point with band energies, 2 runs (16 atoms, 144 k-points, spin-polarised): 36 s (bands at 103 k-points) and 41 s (bands at 54 k-points) on 16 vCPUs (Intel Xeon).", "Together these used 69 vCPU-minutes."]}}